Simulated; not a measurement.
{"formula": "ScF3", "space_group": "Pm-3m", "property": "pair of antisites", "of": {"defect": "F and Sc on each other's sites", "charge": 0}, "method": {"name": "r²SCAN supercell, relaxed in a fixed cell", "program": "dft", "known_error": "It wasn't checked against measurement; in our tests larger cells changed it by up to 0.52 eV, and may change it by more where the two atoms aren't neighbours or leave their sites."}, "notes": ["DFT relaxed at least one pair, and any others may have been relaxed only by a learned potential (PET-OMat).", "Only the neutral defect was calculated, though in a crystal with a gap a charged one may cost less.", "The remaining notes are on the crystal's structure and ground state.", "The gap of a halide in r²SCAN is typically 25 to 35% too narrow, by our tests."], "values": {"energy_to_exchange_two_nearby_atoms_eV": null}, "structure": {"cell": {"a": 4.03}, "sites": [["Sc", "1a", 0, 0, 0], ["F", "3d", 0.5, 0, 0]], "relaxed_in": "r²SCAN", "starting_structure": "a measured one from the Crystallography Open Database"}, "ground_state": {"method": "r²SCAN", "program": "dft", "energy_above_hull_meV_per_atom": 0, "magnetic_order": "none"}, "notes_on_the_results": {"notes": ["Its energy isn't settled. No pair that was calculated stays exchanged: on relaxing, an atom goes back to its own site, or to another site of its element, or a like atom takes the site that it left."]}, "run_times": {"this_property": ["The learned potential PET-OMat, relaxations of a supercell with an antisite pair, 2 runs (64 atoms, 1 defect position): 35 to 77 s each on 16 vCPUs (AMD EPYC).", "r²SCAN relaxation in a fixed cell, 2 runs (64 atoms, 2×2×2 k-mesh): 13 s (5 steps) and 1.9 min (40 steps) on 16 vCPUs (AMD EPYC).", "r²SCAN single point, 4 runs (64 atoms, 2×2×2 k-mesh, spin-polarised): 12 to 39 s each on 16 vCPUs (AMD EPYC), summing to 1.7 min.", "r²SCAN single point, 2 runs (4 atoms): 5 s (256 k-points) and 5 s (128 k-points) on 4 vCPUs (AMD EPYC).", "Together these used 92 vCPU-minutes.", "Its runs, timed or not, include those on the perfect crystal."]}}